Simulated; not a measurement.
{"material": "amorphous P₀.₇Ta₀.₃O₂.₅ on 3C-SiC", "family": "amorphous insulators on silicon, germanium and other cubic channels", "design": {"channel": "3C-SiC", "host": "P", "guest": "Ta", "share": 0.3, "nitrogen": 0}, "what": "one periodic stack of amorphous P₀.₇Ta₀.₃O₂.₅ and 3C-SiC(001), with two interfaces", "formula": "Ta7C60O80P17Si70", "method": "A stack is periodic, with two abrupt interfaces on 3C-SiC(001), and has no native oxide, interlayer, hydrogen or fixed charge. Both of the channel's faces end in Si. The insulator has just enough extra anions to take the electrons of the faces' cut bonds. The insulator was melted and quenched between the faces by the learned potential PET-MAD, with every mass set to 25 u, under restraints that keep the channel whole, its back bonds free of anions, the anions apart and the film unpolarised. Then r²SCAN relaxed it for up to about eight steps at one k-point, with the channel's inner planes held, and lined up the two sides by the potentials at their atoms. The insulator's edges are medians over 6 cells of the glass alone, which PET-MAD quenched and r²SCAN relaxed. They are from PBE0 with 1/ε∞ of exact exchange, in one snapshot of PET-MAD's zero-point and 300 K vibrations. The channel's edges are HSE06's at r²SCAN's lattice, with the valence edge raised as spin–orbit coupling raises r²SCAN's. The code is our DFT code, but for the channel's lattice and spin–orbit shift and the glass's ε∞, which are VASP's.", "check_against_measurements": {"summary": "This method failed its check, against internal photoemission from one group on 12 channels and photoemission from seven groups on silicon. Between channels, a change in the insulator's conduction edge over the channel's valence edge was 0.68 eV off (root mean square), where 0.5 was allowed and predicting no change gives 0.70. A change of insulator was 0.69 eV off for electrons, against 0.64, and 0.87 for holes, against 0.92. Without silica, both were about twice as far off as predicting no change. Against internal photoemission, the conduction edges of insulators other than silica lay 0.5 eV too low on silicon, on average, and 0.5 eV too high on germanium. Barriers for holes were 0.7 eV too high on average, and Al₂O₃'s and HfO₂'s on silicon 0.9 to 2.3 eV too high. Nine of the alloy channels weren't compared, SiGe among them. The channel's gap, which the barrier for electrons subtracts, is unchecked, as are the density, the permittivity and the bonds.", "properties": {}}, "caveats": ["The potential feels no long-range field, and it sets where the ions near the interface end up, and so the interface's dipole. Melting eight pairs again in r²SCAN moved their mean barriers by up to 0.7 eV, and the standard errors leave that out.", "A stack has a gap if r²SCAN gives it over 0.3 eV at its one k-point. The others are averaged in, and the mean is unsound if they are the majority.", "By our own rule, a cell is partly crystallised if its cations' strongest Bragg peak is over half a perfect crystal's. Glassy ones have 0.15 to 0.4 of it, and some lie between.", "The hybrid's gaps of these glasses can miss those of real films by about 2 eV either way. Silica's is 9.9 eV against a measured 8.9 (Afanas'ev and Stesmans, 2000)."], "this_stack": {"electron_barrier_ev": null, "hole_barrier_ev": null, "r2scan_gap_at_one_k_point_ev": 0.02}, "mean_of_all_stacks": {"electron_barrier_ev": null, "hole_barrier_ev": null, "percent_with_a_gap": 40.0}, "partly_crystallised": false, "strongest_bragg_peak_of_the_cations": 0.384, "mean_atom_of_the_channel_faces": {"bonds_to_insulator_anions": 2.1, "bonds_to_insulator_cations": 0.0, "bonds_along_the_face": 0.0, "share_with_under_four_bonds": 0.0}, "largest_force_left_ev_angstrom": 0.235, "quench_ps": 13.8, "structure_from_learned_potential": {"lattice_angstrom": [[8.708, 4.354, 0.0], [-4.354, 8.708, 0.0], [0.0, 0.0, 33.79]], "sites_fractional": [["Si", 0.0147, 0.0015, 0.3832], ["Si", 0.2921, 0.0992, 0.3837], ["Si", 0.2112, 0.4045, 0.3835], ["Si", 0.4933, 0.5033, 0.3848], ["Si", 0.3619, 0.7947, 0.3882], ["Si", 0.7374, 0.8968, 0.3906], ["Si", 0.5712, 0.2041, 0.3906], ["Si", 0.9354, 0.2987, 0.3878], ["Si", 0.799, 0.5717, 0.3964], ["Si", 0.0828, 0.6949, 0.3832], ["C", 0.2519, 0.2507, 0.3522], ["C", 0.3451, 0.9469, 0.3541], ["C", 0.4412, 0.6567, 0.3552], ["C", 0.5459, 0.3496, 0.3541], ["C", 0.6527, 0.0509, 0.3609], ["C", 0.752, 0.7474, 0.3565], ["C", 0.8517, 0.4403, 0.3567], ["C", 0.9595, 0.1509, 0.353], ["C", 0.0499, 0.8491, 0.3517], ["C", 0.1475, 0.5491, 0.3523], ["Si", 0.103, 0.2014, 0.3206], ["Si", 0.1988, 0.8985, 0.3208], ["Si", 0.2974, 0.6015, 0.3216], ["Si", 0.4012, 0.2998, 0.3212], ["Si", 0.5022, 0.9972, 0.3243], ["Si", 0.6009, 0.7031, 0.3247], ["Si", 0.701, 0.3974, 0.3236], ["Si", 0.801, 0.1022, 0.324], ["Si", 0.8955, 0.7978, 0.3224], ["Si", 0.9959, 0.4978, 0.3223], ["C", 0.15, 0.05, 0.2899], ["C", 0.45, 0.15, 0.2899], ["C", 0.35, 0.45, 0.2899], ["C", 0.65, 0.55, 0.2899], ["C", 0.55, 0.85, 0.2899], ["C", 0.85, 0.95, 0.2899], ["C", 0.75, 0.25, 0.2899], ["C", 0.05, 0.35, 0.2899], ["C", 0.95, 0.65, 0.2899], ["C", 0.25, 0.75, 0.2899], ["Si", 0.0, 0.0, 0.2577], ["Si", 0.3, 0.1, 0.2577], ["Si", 0.2, 0.4, 0.2577], ["Si", 0.5, 0.5, 0.2577], ["Si", 0.4, 0.8, 0.2577], ["Si", 0.7, 0.9, 0.2577], ["Si", 0.6, 0.2, 0.2577], ["Si", 0.9, 0.3, 0.2577], ["Si", 0.8, 0.6, 0.2577], ["Si", 0.1, 0.7, 0.2577], ["C", 0.25, 0.25, 0.2255], ["C", 0.35, 0.95, 0.2255], ["C", 0.45, 0.65, 0.2255], ["C", 0.55, 0.35, 0.2255], ["C", 0.65, 0.05, 0.2255], ["C", 0.75, 0.75, 0.2255], ["C", 0.85, 0.45, 0.2255], ["C", 0.95, 0.15, 0.2255], ["C", 0.05, 0.85, 0.2255], ["C", 0.15, 0.55, 0.2255], ["Si", 0.1, 0.2, 0.1933], ["Si", 0.2, 0.9, 0.1933], ["Si", 0.3, 0.6, 0.1933], ["Si", 0.4, 0.3, 0.1933], ["Si", 0.5, 1.0, 0.1933], ["Si", 0.6, 0.7, 0.1933], ["Si", 0.7, 0.4, 0.1933], ["Si", 0.8, 0.1, 0.1933], ["Si", 0.9, 0.8, 0.1933], ["Si", 1.0, 0.5, 0.1933], ["C", 0.15, 0.05, 0.1611], ["C", 0.45, 0.15, 0.1611], ["C", 0.35, 0.45, 0.1611], ["C", 0.65, 0.55, 0.1611], ["C", 0.55, 0.85, 0.1611], ["C", 0.85, 0.95, 0.1611], ["C", 0.75, 0.25, 0.1611], ["C", 0.05, 0.35, 0.1611], ["C", 0.95, 0.65, 0.1611], ["C", 0.25, 0.75, 0.1611], ["Si", 0.0, 0.0, 0.1289], ["Si", 0.3, 0.1, 0.1289], ["Si", 0.2, 0.4, 0.1289], ["Si", 0.5, 0.5, 0.1289], ["Si", 0.4, 0.8, 0.1289], ["Si", 0.7, 0.9, 0.1289], ["Si", 0.6, 0.2, 0.1289], ["Si", 0.9, 0.3, 0.1289], ["Si", 0.8, 0.6, 0.1289], ["Si", 0.1, 0.7, 0.1289], ["C", 0.25, 0.25, 0.0966], ["C", 0.35, 0.95, 0.0966], ["C", 0.45, 0.65, 0.0966], ["C", 0.55, 0.35, 0.0966], ["C", 0.65, 0.05, 0.0966], ["C", 0.75, 0.75, 0.0966], ["C", 0.85, 0.45, 0.0966], ["C", 0.95, 0.15, 0.0966], ["C", 0.05, 0.85, 0.0966], ["C", 0.15, 0.55, 0.0966], ["Si", 0.0967, 0.2004, 0.0621], ["Si", 0.1982, 0.8987, 0.0655], ["Si", 0.3021, 0.5958, 0.0643], ["Si", 0.4023, 0.3008, 0.0627], ["Si", 0.5, 0.002, 0.065], ["Si", 0.5983, 0.7035, 0.0658], ["Si", 0.6961, 0.4014, 0.0632], ["Si", 0.8024, 0.1029, 0.0622], ["Si", 0.9012, 0.8014, 0.0654], ["Si", 0.0016, 0.4954, 0.0643], ["C", 0.1449, 0.0424, 0.032], ["C", 0.45, 0.1474, 0.0314], ["C", 0.3575, 0.4492, 0.0294], ["C", 0.6475, 0.5586, 0.034], ["C", 0.5495, 0.8526, 0.034], ["C", 0.8559, 0.9486, 0.031], ["C", 0.7445, 0.2542, 0.0279], ["C", 0.0512, 0.3504, 0.0294], ["C", 0.9487, 0.65, 0.0361], ["C", 0.2492, 0.7489, 0.0355], ["Si", 0.0127, 0.966, 0.9965], ["Si", 0.2947, 0.0951, 0.0018], ["Si", 0.219, 0.4007, 0.9911], ["Si", 0.5011, 0.5346, 0.9987], ["Si", 0.3931, 0.812, 0.0038], ["Si", 0.7021, 0.8917, 0.0022], ["Si", 0.5987, 0.173, 0.9953], ["Si", 0.892, 0.333, 0.9976], ["Si", 0.7978, 0.6138, 0.0041], ["Si", 0.1019, 0.6842, 0.0054], ["O", 0.8225, 0.9971, 0.6329], ["O", 0.6915, 0.4303, 0.8044], ["P", 0.8094, 0.1516, 0.7184], ["P", 0.183, 0.9938, 0.5136], ["O", 0.5391, 0.8117, 0.9239], ["P", 0.9504, 0.812, 0.5071], ["O", 0.531, 0.2313, 0.9552], ["O", 0.5195, 0.1244, 0.7558], ["O", 0.9593, 0.8325, 0.554], ["O", 0.5413, 0.6189, 0.7835], ["O", 0.428, 0.2379, 0.6963], ["O", 0.3091, 0.4674, 0.637], ["O", 0.2091, 0.8846, 0.5482], ["O", 0.9468, 0.6536, 0.4077], ["O", 0.3463, 0.7034, 0.4884], ["O", 0.4812, 0.4961, 0.5929], ["O", 0.5333, 0.8429, 0.5825], ["O", 0.4342, 0.854, 0.7755], ["O", 0.2291, 0.2254, 0.9778], ["O", 0.8479, 0.4827, 0.9793], ["O", 0.854, 0.1518, 0.7594], ["P", 0.6935, 0.9968, 0.6571], ["O", 0.3195, 0.425, 0.9492], ["P", 0.3392, 0.4082, 0.5919], ["P", 0.5342, 0.2495, 0.7305], ["O", 0.6743, 0.6515, 0.4853], ["O", 0.3293, 0.782, 0.8777], ["O", 0.3806, 0.9477, 0.6368], ["P", 0.4625, 0.8661, 0.8905], ["O", 0.4201, 0.7011, 0.6386], ["Ta", 0.4761, 0.3812, 0.9207], ["O", 0.387, 0.2552, 0.6029], ["O", 0.6811, 0.8427, 0.4333], ["O", 0.0073, 0.0293, 0.952], ["O", 0.5464, 0.8816, 0.4925], ["Ta", 0.0037, 0.1088, 0.6364], ["Ta", 0.0077, 0.1748, 0.9144], ["O", 0.6539, 0.3625, 0.887], ["O", 0.9805, 0.2363, 0.603], ["O", 0.2182, 0.7402, 0.408], ["O", 0.8835, 0.9536, 0.4085], ["O", 0.3797, 0.2524, 0.8844], ["P", 0.4094, 0.7022, 0.7667], ["P", 0.645, 0.5045, 0.765], ["O", 0.9142, 0.1835, 0.6861], ["O", 0.579, 0.4838, 0.9589], ["P", 0.0626, 0.4508, 0.866], ["O", 0.6449, 0.1561, 0.8285], ["P", 0.6784, 0.7974, 0.4776], ["O", 0.078, 0.3547, 0.4084], ["O", 0.0574, 0.8152, 0.9796], ["O", 0.5583, 0.5013, 0.6673], ["Ta", 0.3806, 0.1431, 0.648], ["Ta", 0.5603, 0.9895, 0.8024], ["P", 0.4004, 0.8337, 0.4751], ["O", 0.6825, 0.2567, 0.7111], ["O", 0.8615, 0.2227, 0.4252], ["O", 0.662, 0.0287, 0.9778], ["P", 0.3219, 0.1146, 0.8714], ["O", 0.3094, 0.9662, 0.4852], ["O", 0.7525, 0.7518, 0.9795], ["O", 0.1877, 0.4271, 0.8388], ["O", 0.7631, 0.2954, 0.494], ["O", 0.9788, 0.6764, 0.4921], ["O", 0.3682, 0.6638, 0.7269], ["O", 0.0523, 0.9305, 0.4914], ["O", 0.3508, 0.4518, 0.4076], ["O", 0.3034, 0.6574, 0.8006], ["P", 0.4879, 0.8373, 0.6232], ["O", 0.708, 0.9109, 0.7864], ["O", 0.8221, 0.4627, 0.4367], ["O", 0.3959, 0.0113, 0.901], ["O", 0.5135, 0.3858, 0.7518], ["O", 0.1941, 0.1438, 0.6565], ["O", 0.1386, 0.7002, 0.5974], ["O", 0.9062, 0.2566, 0.9559], ["O", 0.1392, 0.5499, 0.9801], ["O", 0.8035, 0.8783, 0.4981], ["O", 0.0773, 0.9519, 0.608], ["O", 0.4264, 0.1444, 0.409], ["P", 0.7675, 0.3221, 0.452], ["O", 0.1701, 0.1353, 0.5258], ["O", 0.7352, 0.0106, 0.7023], ["O", 0.3506, 0.0766, 0.8296], ["O", 0.626, 0.2842, 0.43], ["O", 0.8755, 0.1717, 0.8761], ["Ta", 0.2849, 0.6083, 0.8541], ["P", 0.4566, 0.5433, 0.6385], ["P", 0.0987, 0.8292, 0.5797], ["O", 0.9244, 0.427, 0.8467], ["O", 0.6138, 0.8565, 0.6551], ["O", 0.243, 0.4193, 0.56], ["O", 0.1685, 0.1085, 0.8841], ["Ta", 0.7496, 0.3005, 0.8457], ["O", 0.5915, 0.1078, 0.6459], ["O", 0.3434, 0.9508, 0.9798], ["O", 0.5457, 0.8863, 0.8524], ["O", 0.4306, 0.6732, 0.9809], ["O", 0.4289, 0.8537, 0.4294], ["O", 0.1531, 0.05, 0.4078], ["O", 0.4275, 0.5219, 0.8775], ["O", 0.0961, 0.6036, 0.8779], ["O", 0.0742, 0.3625, 0.9037], ["O", 0.6281, 0.5637, 0.406]]}, "structure_after_r2scan": {"lattice_angstrom": [[8.708, 4.354, 0.0], [-4.354, 8.708, 0.0], [0.0, 0.0, 33.79]], "sites_fractional": [["Si", 0.0186, 0.9981, 0.3822], ["Si", 0.2942, 0.0978, 0.3836], ["Si", 0.213, 0.4031, 0.3835], ["Si", 0.496, 0.5023, 0.3842], ["Si", 0.3619, 0.7889, 0.3887], ["Si", 0.7358, 0.916, 0.3895], ["Si", 0.5724, 0.2032, 0.3898], ["Si", 0.9402, 0.2895, 0.3868], ["Si", 0.8066, 0.5427, 0.4035], ["Si", 0.0804, 0.693, 0.3832], ["C", 0.2532, 0.2498, 0.3523], ["C", 0.3481, 0.9439, 0.3552], ["C", 0.4417, 0.6548, 0.3554], ["C", 0.5464, 0.3492, 0.3543], ["C", 0.6546, 0.0586, 0.359], ["C", 0.743, 0.7723, 0.3536], ["C", 0.8521, 0.4345, 0.3585], ["C", 0.9617, 0.1466, 0.3523], ["C", 0.0512, 0.8459, 0.3514], ["C", 0.1475, 0.5478, 0.3529], ["Si", 0.1048, 0.2011, 0.3204], ["Si", 0.2008, 0.8975, 0.321], ["Si", 0.2969, 0.601, 0.3216], ["Si", 0.4013, 0.2997, 0.3212], ["Si", 0.5027, 0.9981, 0.3241], ["Si", 0.5978, 0.7032, 0.3241], ["Si", 0.7011, 0.3967, 0.324], ["Si", 0.8023, 0.1031, 0.323], ["Si", 0.8974, 0.8003, 0.3218], ["Si", 0.9964, 0.4967, 0.3229], ["C", 0.15, 0.05, 0.2899], ["C", 0.45, 0.15, 0.2899], ["C", 0.35, 0.45, 0.2899], ["C", 0.65, 0.55, 0.2899], ["C", 0.55, 0.85, 0.2899], ["C", 0.85, 0.95, 0.2899], ["C", 0.75, 0.25, 0.2899], ["C", 0.05, 0.35, 0.2899], ["C", 0.95, 0.65, 0.2899], ["C", 0.25, 0.75, 0.2899], ["Si", 0.0, 0.0, 0.2577], ["Si", 0.3, 0.1, 0.2577], ["Si", 0.2, 0.4, 0.2577], ["Si", 0.5, 0.5, 0.2577], ["Si", 0.4, 0.8, 0.2577], ["Si", 0.7, 0.9, 0.2577], ["Si", 0.6, 0.2, 0.2577], ["Si", 0.9, 0.3, 0.2577], ["Si", 0.8, 0.6, 0.2577], ["Si", 0.1, 0.7, 0.2577], ["C", 0.25, 0.25, 0.2255], ["C", 0.35, 0.95, 0.2255], ["C", 0.45, 0.65, 0.2255], ["C", 0.55, 0.35, 0.2255], ["C", 0.65, 0.05, 0.2255], ["C", 0.75, 0.75, 0.2255], ["C", 0.85, 0.45, 0.2255], ["C", 0.95, 0.15, 0.2255], ["C", 0.05, 0.85, 0.2255], ["C", 0.15, 0.55, 0.2255], ["Si", 0.1, 0.2, 0.1933], ["Si", 0.2, 0.9, 0.1933], ["Si", 0.3, 0.6, 0.1933], ["Si", 0.4, 0.3, 0.1933], ["Si", 0.5, 1.0, 0.1933], ["Si", 0.6, 0.7, 0.1933], ["Si", 0.7, 0.4, 0.1933], ["Si", 0.8, 0.1, 0.1933], ["Si", 0.9, 0.8, 0.1933], ["Si", 1.0, 0.5, 0.1933], ["C", 0.15, 0.05, 0.1611], ["C", 0.45, 0.15, 0.1611], ["C", 0.35, 0.45, 0.1611], ["C", 0.65, 0.55, 0.1611], ["C", 0.55, 0.85, 0.1611], ["C", 0.85, 0.95, 0.1611], ["C", 0.75, 0.25, 0.1611], ["C", 0.05, 0.35, 0.1611], ["C", 0.95, 0.65, 0.1611], ["C", 0.25, 0.75, 0.1611], ["Si", 0.0, 0.0, 0.1289], ["Si", 0.3, 0.1, 0.1289], ["Si", 0.2, 0.4, 0.1289], ["Si", 0.5, 0.5, 0.1289], ["Si", 0.4, 0.8, 0.1289], ["Si", 0.7, 0.9, 0.1289], ["Si", 0.6, 0.2, 0.1289], ["Si", 0.9, 0.3, 0.1289], ["Si", 0.8, 0.6, 0.1289], ["Si", 0.1, 0.7, 0.1289], ["C", 0.25, 0.25, 0.0966], ["C", 0.35, 0.95, 0.0966], ["C", 0.45, 0.65, 0.0966], ["C", 0.55, 0.35, 0.0966], ["C", 0.65, 0.05, 0.0966], ["C", 0.75, 0.75, 0.0966], ["C", 0.85, 0.45, 0.0966], ["C", 0.95, 0.15, 0.0966], ["C", 0.05, 0.85, 0.0966], ["C", 0.15, 0.55, 0.0966], ["Si", 0.0977, 0.1968, 0.063], ["Si", 0.1985, 0.898, 0.0652], ["Si", 0.3033, 0.5965, 0.0638], ["Si", 0.4034, 0.3005, 0.0624], ["Si", 0.5002, 0.0014, 0.065], ["Si", 0.5987, 0.7039, 0.0658], ["Si", 0.6966, 0.4014, 0.0634], ["Si", 0.8023, 0.1017, 0.0621], ["Si", 0.9018, 0.8013, 0.0653], ["Si", 0.9992, 0.4981, 0.0653], ["C", 0.1455, 0.043, 0.0313], ["C", 0.4503, 0.1475, 0.0313], ["C", 0.3638, 0.4497, 0.0278], ["C", 0.651, 0.5594, 0.034], ["C", 0.5501, 0.8528, 0.0338], ["C", 0.857, 0.9481, 0.0305], ["C", 0.7423, 0.253, 0.0279], ["C", 0.0269, 0.3428, 0.0343], ["C", 0.9504, 0.6492, 0.0357], ["C", 0.25, 0.7481, 0.0346], ["Si", 0.0142, 0.9626, 0.9963], ["Si", 0.2957, 0.0976, 0.002], ["Si", 0.2531, 0.4102, 0.9835], ["Si", 0.5098, 0.5389, 0.9983], ["Si", 0.3943, 0.8134, 0.0036], ["Si", 0.7028, 0.8917, 0.0022], ["Si", 0.5986, 0.1716, 0.9957], ["Si", 0.8865, 0.3315, 0.9971], ["Si", 0.8003, 0.6139, 0.0039], ["Si", 0.1036, 0.6803, 0.0052], ["O", 0.8167, 0.0176, 0.6327], ["O", 0.6961, 0.4293, 0.8051], ["P", 0.8033, 0.1641, 0.7193], ["P", 0.2092, 0.0023, 0.5173], ["O", 0.5432, 0.794, 0.9202], ["P", 0.958, 0.863, 0.5047], ["O", 0.5359, 0.2355, 0.9554], ["O", 0.5114, 0.1287, 0.7553], ["O", 0.9551, 0.839, 0.5516], ["O", 0.561, 0.6286, 0.782], ["O", 0.4203, 0.2516, 0.6973], ["O", 0.3084, 0.4831, 0.6413], ["O", 0.2082, 0.881, 0.5495], ["O", 0.9371, 0.6508, 0.406], ["O", 0.3658, 0.6848, 0.4958], ["O", 0.464, 0.5182, 0.5928], ["O", 0.5237, 0.8571, 0.5827], ["O", 0.4305, 0.8515, 0.7762], ["O", 0.2335, 0.2374, 0.9787], ["O", 0.8469, 0.4818, 0.9789], ["O", 0.846, 0.1649, 0.7604], ["P", 0.6888, 0.0135, 0.6574], ["O", 0.3287, 0.4358, 0.9411], ["P", 0.3257, 0.4261, 0.5953], ["P", 0.5267, 0.2578, 0.7317], ["O", 0.7145, 0.6934, 0.4698], ["O", 0.3401, 0.7684, 0.8717], ["O", 0.3751, 0.9633, 0.638], ["P", 0.4683, 0.8538, 0.8873], ["O", 0.4177, 0.7176, 0.6404], ["Ta", 0.4992, 0.3796, 0.9176], ["O", 0.3827, 0.275, 0.6046], ["O", 0.6656, 0.9196, 0.4336], ["O", 0.0123, 0.0266, 0.9516], ["O", 0.5476, 0.8799, 0.4945], ["Ta", 0.9955, 0.1346, 0.636], ["Ta", 0.012, 0.1715, 0.9143], ["O", 0.6743, 0.3569, 0.8867], ["O", 0.9689, 0.2725, 0.6065], ["O", 0.2146, 0.7408, 0.4081], ["O", 0.8888, 0.9488, 0.4076], ["O", 0.3979, 0.2407, 0.8858], ["P", 0.4223, 0.6997, 0.7649], ["P", 0.6548, 0.5035, 0.7656], ["O", 0.9087, 0.1974, 0.6873], ["O", 0.5829, 0.4875, 0.9576], ["P", 0.0736, 0.439, 0.8627], ["O", 0.6485, 0.1547, 0.827], ["P", 0.6876, 0.8397, 0.4731], ["O", 0.0787, 0.3526, 0.4081], ["O", 0.0588, 0.8107, 0.979], ["O", 0.5671, 0.5156, 0.6644], ["Ta", 0.3736, 0.1593, 0.6488], ["Ta", 0.559, 0.9907, 0.8009], ["P", 0.4063, 0.8128, 0.4776], ["O", 0.6749, 0.2664, 0.7118], ["O", 0.8686, 0.2136, 0.425], ["O", 0.6605, 0.0277, 0.9775], ["P", 0.33, 0.1082, 0.872], ["O", 0.3013, 0.9389, 0.4833], ["O", 0.753, 0.7513, 0.9795], ["O", 0.2038, 0.4054, 0.8385], ["O", 0.7691, 0.2582, 0.4949], ["O", 0.0066, 0.7489, 0.4813], ["O", 0.3909, 0.6646, 0.724], ["O", 0.0539, 0.9979, 0.5013], ["O", 0.3536, 0.4512, 0.4073], ["O", 0.3163, 0.6355, 0.796], ["P", 0.4819, 0.8536, 0.6237], ["O", 0.705, 0.9183, 0.7818], ["O", 0.8224, 0.4479, 0.4441], ["O", 0.3975, 0.9953, 0.8998], ["O", 0.5101, 0.3921, 0.7542], ["O", 0.187, 0.16, 0.6565], ["O", 0.113, 0.7353, 0.6057], ["O", 0.911, 0.2546, 0.9558], ["O", 0.1388, 0.5357, 0.9821], ["O", 0.8066, 0.9212, 0.497], ["O", 0.0637, 0.9931, 0.6003], ["O", 0.4293, 0.142, 0.4087], ["P", 0.7725, 0.2982, 0.4538], ["O", 0.2522, 0.1358, 0.5311], ["O", 0.7315, 0.0229, 0.7025], ["O", 0.3544, 0.0753, 0.8296], ["O", 0.6333, 0.275, 0.4302], ["O", 0.8829, 0.1628, 0.8749], ["Ta", 0.2995, 0.5911, 0.8499], ["P", 0.455, 0.56, 0.6394], ["P", 0.086, 0.8518, 0.5804], ["O", 0.9403, 0.4117, 0.8407], ["O", 0.6114, 0.8725, 0.6543], ["O", 0.2168, 0.436, 0.567], ["O", 0.1774, 0.1097, 0.885], ["Ta", 0.7624, 0.2919, 0.8436], ["O", 0.5848, 0.1236, 0.647], ["O", 0.3443, 0.9533, 0.9797], ["O", 0.5551, 0.8844, 0.8503], ["O", 0.4337, 0.6745, 0.9805], ["O", 0.436, 0.8165, 0.4319], ["O", 0.1545, 0.0494, 0.4073], ["O", 0.4481, 0.5091, 0.8717], ["O", 0.106, 0.5933, 0.8717], ["O", 0.0721, 0.361, 0.9023], ["O", 0.6377, 0.5602, 0.4043]]}, "definitions": "The barrier for holes is the channel's valence edge less the insulator's, and that for electrons is the insulator's conduction edge less the channel's. By our own rule, the glass's valence edge passes over one filled level for every 20 anions, which in oxides usually puts it 0.2 to 0.7 eV under the highest, and with nitrogen can put it further. Its conduction edge passes over up to as many empty levels that are spread over fewer than ten atoms.", "notes_on_the_results": {"why_null": "Most of this design's stacks have no gap, so charge can cross their interfaces and pin the line-up. The mean barriers are left null, as are those of each stack with no gap."}, "run_times": ["r²SCAN and HSE06 on the channel's crystal in our DFT code (8 atoms): 9 s on 16 vCPUs (AMD EPYC).", "melt, quench and vibrations of the glass with PET-MAD, 6 runs (105 atoms): 1,469 to 3,062 s each on 4 vCPUs (AMD EPYC, Intel Xeon).", "r²SCAN relaxation of the glass in our DFT code, 6 runs (105 atoms): 200 to 850 s each on 16 vCPUs (AMD EPYC, Intel Xeon).", "levels of the glass in our DFT code, once with HSE06 and twice with dielectric-dependent PBE0, 6 runs (105 atoms): 244 to 574 s each on 16 vCPUs (AMD EPYC, Intel Xeon).", "melt and quench of the insulator on the channel with PET-MAD, 10 runs (234 atoms): 765 to 1,192 s each on 16 vCPUs (AMD EPYC).", "r²SCAN relaxation of the stack in our DFT code, 10 runs (234 atoms): 120 to 383 s each on 16 vCPUs (AMD EPYC, Intel Xeon)."]}